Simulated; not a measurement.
{"formula": "NH4Sb(PO4)F·H2O", "space_group": "P-1", "property": "electric field gradients and quadrupole couplings", "method": {"name": "r²SCAN+rVV10", "program": "dft", "known_error": "In our tests on 74 crystals, 83 quadrupole couplings of various elements lay typically 10% from the measured ones, and within 25% four times in five, though small ones can be far off."}, "notes": ["The gradients are for atoms at rest. Vzz is the tensor's principal value of largest size. A coupling is the size of eQVzz/h, for the isotope's tabulated quadrupole moment Q (Stone, IAEA, INDC(NDS)-0833, 2021). A site's number counts its element's sites in the structure's order.", "Spin–orbit coupling is left out, which can move the gradients at and beside Sb. In our tests it moved some heavy elements' by next to nothing, and Bi's in Bi₂Se₃ by over half.", "Our tests had no ²H, and no ¹⁴N in a molecule. Where water or a CH₃, NH₃ or NH₄ group turns, a measured coupling is an average, and can be far smaller.", "The remaining notes are on the crystal's structure and ground state.", "The gap in r²SCAN+rVV10 is typically 20 to 30% too narrow, by our tests."], "caution": "Some of these results are doubtful; see the notes after them.", "values": {"sites": {"N": {"Vzz_1e21_V_per_m2": 0.4, "asymmetry": 0.73, "isotope": "14N", "quadrupole_coupling_size_MHz": 0.197, "highest_NQR_line_MHz": 0.183}, "H1": {"Vzz_1e21_V_per_m2": 3.08, "asymmetry": 0.01, "isotope": "2H", "quadrupole_coupling_size_MHz": 0.213, "highest_NQR_line_MHz": 0.16}, "H2": {"Vzz_1e21_V_per_m2": 2.6, "asymmetry": 0.0, "isotope": "2H", "quadrupole_coupling_size_MHz": 0.18, "highest_NQR_line_MHz": 0.135}, "H3": {"Vzz_1e21_V_per_m2": 2.69, "asymmetry": 0.01, "isotope": "2H", "quadrupole_coupling_size_MHz": 0.186, "highest_NQR_line_MHz": 0.14}, "H4": {"Vzz_1e21_V_per_m2": 3.4, "asymmetry": 0.13, "isotope": "2H", "quadrupole_coupling_size_MHz": 0.235, "highest_NQR_line_MHz": 0.184}, "H5": {"Vzz_1e21_V_per_m2": 3.67, "asymmetry": 0.11, "isotope": "2H", "quadrupole_coupling_size_MHz": 0.254, "highest_NQR_line_MHz": 0.197}, "H6": {"Vzz_1e21_V_per_m2": 2.6, "asymmetry": 0.01, "isotope": "2H", "quadrupole_coupling_size_MHz": 0.18, "highest_NQR_line_MHz": 0.135}, "Sb": {"Vzz_1e21_V_per_m2": -29.0, "asymmetry": 0.0, "Vzz_axis": "towards a neighbouring F", "isotope": "121Sb", "quadrupole_coupling_size_MHz": 381, "highest_NQR_line_MHz": 114}, "P": {"Vzz_1e21_V_per_m2": 0.62, "asymmetry": 0.17}, "O1": {"Vzz_1e21_V_per_m2": 8.81, "asymmetry": 0.54, "isotope": "17O", "quadrupole_coupling_size_MHz": 5.46, "highest_NQR_line_MHz": 1.56}, "O2": {"Vzz_1e21_V_per_m2": 8.51, "asymmetry": 0.61, "isotope": "17O", "quadrupole_coupling_size_MHz": 5.27, "highest_NQR_line_MHz": 1.49}, "O3": {"Vzz_1e21_V_per_m2": 8.67, "asymmetry": 0.6, "isotope": "17O", "quadrupole_coupling_size_MHz": 5.36, "highest_NQR_line_MHz": 1.52}, "O4": {"Vzz_1e21_V_per_m2": -12.5, "asymmetry": 0.86, "isotope": "17O", "quadrupole_coupling_size_MHz": 7.76, "highest_NQR_line_MHz": 2.1}, "O5": {"Vzz_1e21_V_per_m2": 8.91, "asymmetry": 0.52, "isotope": "17O", "quadrupole_coupling_size_MHz": 5.51, "highest_NQR_line_MHz": 1.58}, "F": {"Vzz_1e21_V_per_m2": 12.6, "asymmetry": 0.09}}}, "structure": {"cell": {"a": 6.506, "b": 6.502, "c": 8.503, "alpha": 117.1, "beta": 107.19, "gamma": 90.2}, "sites": [["N", "2i", 0.2532, 0.314, 0.4987], ["H", "2i", 0.1311, 0.1738, 0.4081], ["H", "2i", 0.2445, 0.3794, 0.6324], ["H", "2i", 0.2383, 0.4431, 0.4589], ["H", "2i", 0.2264, 0.7263, 0.3305], ["H", "2i", 0.2587, 0.8441, 0.5428], ["H", "2i", 0.4057, 0.266, 0.5022], ["Sb", "2i", 0.2339, 0.2133, 0.9464], ["P", "2i", 0.2514, 0.7512, 0.0007], ["O", "2i", 0.1376, 0.8535, 0.8721], ["O", "2i", 0.1195, 0.7634, 0.1279], ["O", "2i", 0.2663, 0.4942, 0.8739], ["O", "2i", 0.2976, 0.715, 0.4448], ["O", "2i", 0.4812, 0.8918, 0.1285], ["F", "2i", 0.1201, 0.0536, 0.6715]], "relaxed_in": "r²SCAN+rVV10", "starting_structure": "a calculated one from the Open Quantum Materials Database"}, "ground_state": {"method": "r²SCAN+rVV10", "program": "dft", "energy_above_hull_meV_per_atom": 0, "magnetic_order": "none"}, "notes_on_the_results": {"notes": ["By Löwdin's projections, Sb's p orbital along the axis of Vzz holds 0.73 electrons, and the two across it 0.50 each on average. These counts move charge from anions to cations, so they compare only between sites with like neighbours, and to about 0.03 electron. In our tests such counts followed large changes of a gradient, but not always those of about 10%.", "Where the asymmetry is near 1, Vzz's sign and axis say little.", "The remaining notes are on the crystal's structure and ground state.", "The crystal's relaxation moved far from the starting structure."]}, "run_times": {"this_property": ["r²SCAN+rVV10 single point with electric field gradients (30 atoms, 140 k-points): 34 s on 16 vCPUs (Intel Xeon).", "r²SCAN+rVV10 single point (30 atoms, 140 k-points): 25 s on 16 vCPUs (Intel Xeon).", "Together these used 16 vCPU-minutes."]}}